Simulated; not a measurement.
{"formula": "V2O5", "space_group": "Pmmn", "property": "effective masses", "method": {"name": "r²SCAN+rVV10 without spin–orbit coupling or phonons, as the bare bands' conductivity masses, averaged over each edge's carriers at 300 K", "program": "The DFT code and BoltzTraP2 26.3.1", "known_error": "In our tests against HSE06 with spin–orbit coupling, r²SCAN's mean masses were 8% off for the electrons of 12 semiconductors and 13% off for the holes of nine, which were mostly too light."}, "notes": ["A carrier's mass is the harmonic mean over directions.", "The distance to the next band is the least at one k-point, among the states within 0.1 eV of the edge.", "Coordinates of k are in the reciprocal axes of the conventional cell.", "The remaining notes are on the crystal's structure and ground state.", "A real form can lie above another if it is made at high pressure or temperature. DFT can also misrank two forms, as r²SCAN puts rutile above anatase, and hcp Co above bcc.", "In our tests on thirteen oxides of pentavalent V, the gap in r²SCAN was from 13% narrower than the measured one to 30% wider, and more often wider."], "caution": "The crystal's structure or ground state is in some doubt; see the notes after the results.", "values": {"electron_mass_mₑ": 2.9, "electron_masses_by_direction_mₑ": {"along a": 1.7, "along b": 3.7, "along c": 5.7}, "electron_density_of_states_mass_mₑ": 3.1, "effective_density_of_conduction_states_at_300_K_per_cm3": 1.4e+20, "conduction_bottom_at": "Γ", "distance_to_the_next_conduction_band_eV": 0.0, "hole_mass_mₑ": 2.6, "hole_masses_by_direction_mₑ": {"along c": 1.1, "along a": 4.7, "along b": 13}, "hole_density_of_states_mass_mₑ": 5.5, "effective_density_of_valence_states_at_300_K_per_cm3": 3.2e+20, "valence_top_at": "near k = (0.47, 0, 0.5)", "distance_to_the_next_valence_band_eV": 0.0}, "structure": {"origin_choice": 2, "cell": {"a": 3.535, "b": 11.563, "c": 4.222}, "sites": [["V", "4e", 0.25, 0.1018, 0.1119], ["O", "2a", 0.25, 0.25, 1.0065], ["O", "4e", 0.25, 0.1032, 0.4853], ["O", "4e", 0.25, 0.5687, 0.9962]], "relaxed_in": "r²SCAN+rVV10", "starting_structure": "a measured one from the Crystallography Open Database"}, "ground_state": {"method": "r²SCAN+rVV10", "program": "dft", "energy_above_hull_meV_per_atom": 13, "magnetic_order": "none"}, "notes_on_the_results": {"notes": ["The remaining notes are on the crystal's structure and ground state.", "The crystal lies 13 meV per atom above another structure of this formula, one from our own calculations in space group P4/n."]}, "run_times": {"this_property": ["r²SCAN+rVV10 single point with band energies, 5 runs (14 atoms, 48 k-points): from 5 s (bands at 66 k-points) to 17 s (bands at 217 k-points) on 16 vCPUs (AMD EPYC), summing to 52 s.", "BoltzTraP2, band interpolation and Boltzmann transport (14 atoms, 8 bands, 534 irreducible k-points): 7 s on 4 vCPUs (Intel Xeon).", "Together these used 14 vCPU-minutes."]}}